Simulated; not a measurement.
{"formula": "MgCd3(SeO3)4", "space_group": "P-1", "property": "elastic stiffness", "method": {"name": "r²SCAN, from the stresses under strains of about 1% with the atoms relaxed, at 0 K", "program": "dft", "known_error": "In our tests of r²SCAN on semiconductors and insulators without moments, the bulk modulus was typically 6% from the measured one (167 crystals), and the shear modulus 4%, mostly too high (57)."}, "notes": ["The constants are the independent ones, in Voigt's notation, with x along a and y in the plane of a and b.", "The first three moduli are a polycrystal's, as Hill's means of Reuss's and Voigt's bounds, and they give the sound speeds and the Debye temperature. The hydrostatic bulk modulus is a single crystal's, in the limit of zero pressure. The minimum conductivity is Cahill's estimate of what vibrations alone would carry in the same solid fully disordered, at high temperature, and isn't the crystal's.", "An elastically stable crystal can still have unstable vibrations.", "The remaining notes are on the crystal's structure and ground state.", "The gap in r²SCAN is typically 20 to 30% too narrow, by our tests."], "structure": {"cell": {"a": 8.289, "b": 8.422, "c": 9.516, "alpha": 86.2, "beta": 64.74, "gamma": 78.7}, "sites": [["Mg", "1a", 0, 0, 0], ["Mg", "1g", 0, 0.5, 0.5], ["Cd", "2i", 0.1689, 0.0321, 0.315], ["Cd", "2i", 0.2582, 0.5933, 0.1431], ["Cd", "2i", 0.3641, 0.2128, 0.9058], ["Se", "2i", 0.0172, 0.668, 0.809], ["Se", "2i", 0.2039, 0.1769, 0.6259], ["Se", "2i", 0.3701, 0.6508, 0.4101], ["Se", "2i", 0.4312, 0.7852, 0.8367], ["O", "2i", 0.0345, 0.3412, 0.6648], ["O", "2i", 0.0421, 0.3139, 0.3438], ["O", "2i", 0.0882, 0.1361, 0.1194], ["O", "2i", 0.1205, 0.0344, 0.5684], ["O", "2i", 0.1412, 0.426, 0.0528], ["O", "2i", 0.1794, 0.1135, 0.8053], ["O", "2i", 0.2159, 0.8199, 0.9809], ["O", "2i", 0.2767, 0.4998, 0.3819], ["O", "2i", 0.3277, 0.7812, 0.2732], ["O", "2i", 0.4066, 0.404, 0.6991], ["O", "2i", 0.4777, 0.052, 0.1562], ["O", "2i", 0.4788, 0.3471, 0.0594]], "relaxed_in": "r²SCAN", "starting_structure": "a measured one from the Crystallography Open Database"}, "values": {"bulk_modulus_GPa": 48.9, "shear_modulus_GPa": 24.5, "young_modulus_GPa": 63.0, "poisson_ratio": 0.29, "elastically_stable": true, "elastic_constants_GPa": {"C11": 71.9, "C12": 34.7, "C13": 34.3, "C22": 87.5, "C23": 32.6, "C33": 81.7, "C44": 23.9, "C55": 25.4, "C66": 29.5, "C14": 1.0, "C15": -1.4, "C16": 2.8, "C24": -0.4, "C25": 1.6, "C26": 4.9, "C34": 4.0, "C35": -1.2, "C36": 5.4, "C45": 4.8, "C46": -0.4, "C56": -3.0}, "density_g_per_cm3": 4.9, "hydrostatic_bulk_modulus_GPa": 48.4, "bulk_modulus_bounds_GPa": [48.4, 49.4], "shear_modulus_bounds_GPa": [23.9, 25.1], "universal_anisotropy_index": 0.26, "bulk_over_shear_modulus": 2.0, "young_moduli_along_x_y_z_GPa": [51.5, 66.1, 60.7], "linear_compressibilities_along_x_y_z_per_TPa": [7.95, 5.88, 6.83], "longitudinal_sound_speed_km_per_s": 4.08, "transverse_sound_speed_km_per_s": 2.24, "mean_sound_speed_km_per_s": 2.49, "debye_temperature_K": 303, "minimum_lattice_thermal_conductivity_W_per_m_K": 0.79}, "ground_state": {"method": "r²SCAN", "program": "dft", "energy_above_hull_meV_per_atom": 0, "magnetic_order": "none"}, "run_times": {"this_property": ["r²SCAN relaxation in a fixed cell for the elastic constants, 13 runs (40 atoms, 36 k-points): from 55 s to 2.4 min (both of those: 6 steps) on 16 vCPUs (Intel Xeon), summing to 21 min."]}}